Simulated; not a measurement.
{"material": "amorphous Y₀.₆Ga₀.₄O₁.₅ on monolayer MoTe₂", "family": "amorphous insulators on monolayer channels", "design": {"channel": "MoTe2", "host": "Y", "guest": "Ga", "share": 0.4, "nitrogen": 0}, "what": "one periodic stack of amorphous Y₀.₆Ga₀.₄O₁.₅ and monolayer MoTe₂, with two interfaces", "formula": "Ga23Mo12Y35H8O91Te24", "method": "A stack is periodic, with one perfect trigonal prismatic sheet of 12 formula units between the two faces of a film of the insulator. The film was melted and quenched alone by the learned potential PET-MAD, with every mass set to 25 u, and four hydrogens on each face, which extra anions balance (two H₂O in an oxide). Restraints kept it within 21 Å, the anions apart, and each hydrogen on an anion near its face. That potential, with D3's dispersion, laid the sheet on the film and set the stack's height. Then r²SCAN+rVV10 relaxed its atoms for up to about eight steps at Γ, and r²SCAN at one other k-point lined up the sheet and the film's middle by the potentials at their atoms. The insulator's edges are medians over 6 cells of the glass alone, which PET-MAD quenched and r²SCAN relaxed. They are from PBE0 with 1/ε∞ of exact exchange, in one snapshot of PET-MAD's zero-point and 300 K vibrations. The sheet is cut from the 2H crystal, as r²SCAN+rVV10 relaxes that. Its edges are the free sheet's in HSE06, each moved as spin–orbit coupling moves r²SCAN's. The code is our DFT code, but for the crystal, the spin–orbit shifts and the glass's ε∞, which are VASP's.", "check_against_measurements": {"summary": "This method failed its check, against 20 barriers for holes by photoemission on MoS₂ and WS₂ of one or more layers. A change of insulator was 1.31 eV off (root mean square), where 0.5 was allowed and predicting no change gives 1.28. The values were 1.0 eV off, and the worst, one each of TiO₂ and ZnO, 2.5 eV. Three changes of channel on silica were 0.95 eV off, against 0.57. Six conduction edges by internal photoemission were from 0.4 eV too low to 1.4 eV too high. These figures are from before hydrogen was tethered to the anions in the melt. The channel's gap, which the barrier for electrons subtracts, is unchecked, as are the density, the permittivity and the bonds.", "properties": {}}, "caveats": ["The barriers rest on the dipoles of the film's faces, which the potential and the assumed amount of hydrogen set, and the standard errors leave that out. The potential feels no long-range field, and nothing keeps a film unpolarised. So a stack's barriers are for the film's middle, between faces whose own can differ by 2 eV. An insulator that is grown on a sheet may meet it quite differently, and its screening of the sheet's gap isn't included.", "A stack has a gap if r²SCAN gives it over 0.3 eV at its one k-point. The others are averaged in, and the mean is unsound if they are the majority.", "By our own rule, a cell is partly crystallised if its cations' strongest Bragg peak is over half a perfect crystal's. Glassy ones have 0.15 to 0.4 of it, and some lie between.", "The hybrid's gaps of these glasses can miss those of real films by about 2 eV either way. Silica's is 9.9 eV against a measured 8.9 (Afanas'ev and Stesmans, 2000).", "The quick quench leaves defects in some films, such as molecules of water, or silicon with under four anions."], "this_stack": {"electron_barrier_ev": 1.445, "hole_barrier_ev": 2.664, "r2scan_gap_at_one_k_point_ev": 1.501}, "mean_of_all_stacks": {"electron_barrier_ev": 1.876, "hole_barrier_ev": 2.233, "percent_with_a_gap": 100.0}, "partly_crystallised": false, "strongest_bragg_peak_of_the_cations": 0.219, "closest_pair_across_without_hydrogen": {"atoms": "Te–O", "angstrom": 2.99}, "hydrogens_on_no_anion": 0, "oxygens_with_two_or_more_hydrogens": 0, "quench_ps": 14.7, "structure_from_learned_potential": {"lattice_angstrom": [[12.271, 0.0, 0.0], [-6.135, 10.627, 0.0], [0.0, 0.0, 25.873]], "sites_fractional": [["Mo", 0.2011, 0.6574, 0.0579], ["Te", 0.8696, 0.3257, 0.9903], ["Te", 0.8672, 0.3237, 0.1283], ["Mo", 0.3672, 0.9899, 0.0565], ["Te", 0.0337, 0.6572, 0.989], ["Te", 0.0349, 0.6581, 0.1274], ["Mo", 0.2054, 0.1573, 0.0575], ["Te", 0.8685, 0.8246, 0.9885], ["Te", 0.8689, 0.8233, 0.1282], ["Mo", 0.3671, 0.4906, 0.0581], ["Te", 0.037, 0.157, 0.9901], ["Te", 0.0394, 0.1576, 0.1263], ["Mo", 0.5339, 0.8244, 0.058], ["Te", 0.2003, 0.4901, 0.9886], ["Te", 0.2017, 0.4919, 0.128], ["Mo", 0.535, 0.3254, 0.0572], ["Te", 0.2013, 0.9901, 0.9868], ["Te", 0.2045, 0.9912, 0.1273], ["Mo", 0.7018, 0.6586, 0.0583], ["Te", 0.3685, 0.325, 0.988], ["Te", 0.3695, 0.3245, 0.1274], ["Mo", 0.8691, 0.9898, 0.0588], ["Te", 0.5345, 0.6576, 0.9888], ["Te", 0.5337, 0.6579, 0.1274], ["Mo", 0.7022, 0.1583, 0.0582], ["Te", 0.3672, 0.8229, 0.9873], ["Te", 0.3674, 0.825, 0.1273], ["Mo", 0.8674, 0.4917, 0.059], ["Te", 0.5362, 0.1582, 0.9879], ["Te", 0.5334, 0.1572, 0.1255], ["Mo", 0.0357, 0.8255, 0.0579], ["Te", 0.7024, 0.4927, 0.9883], ["Te", 0.6994, 0.4904, 0.1276], ["Mo", 0.0358, 0.3252, 0.0589], ["Te", 0.7046, 0.9916, 0.9899], ["Te", 0.7002, 0.9912, 0.1272], ["Ga", 0.6404, 0.9128, 0.299], ["O", 0.1144, 0.7814, 0.435], ["O", 0.4862, 0.3888, 0.5214], ["O", 0.6621, 0.8342, 0.8002], ["Y", 0.8131, 0.5242, 0.3602], ["O", 0.9024, 0.1926, 0.8848], ["O", 0.9107, 0.7208, 0.3202], ["O", 0.9089, 0.4097, 0.5604], ["O", 0.9707, 0.8189, 0.7659], ["O", 0.1505, 0.5713, 0.5996], ["Ga", 0.5368, 0.2205, 0.6693], ["Ga", 0.5233, 0.2712, 0.5528], ["Ga", 0.2835, 0.9095, 0.8348], ["O", 0.6516, 0.6726, 0.512], ["O", 0.8144, 0.5633, 0.5061], ["Y", 0.0118, 0.657, 0.7985], ["O", 0.8973, 0.9028, 0.8454], ["O", 0.2787, 0.7016, 0.4907], ["O", 0.6272, 0.2538, 0.5071], ["Ga", 0.6855, 0.8239, 0.4801], ["O", 0.032, 0.4009, 0.2568], ["O", 0.6552, 0.0527, 0.5888], ["O", 0.2864, 0.2962, 0.7718], ["Ga", 0.946, 0.6947, 0.4589], ["O", 0.357, 0.1632, 0.5761], ["Y", 0.4478, 0.8598, 0.4554], ["O", 0.6106, 0.9042, 0.6937], ["Ga", 0.1392, 0.2185, 0.8109], ["O", 0.3434, 0.602, 0.3007], ["O", 0.9427, 0.1543, 0.2401], ["Y", 0.3038, 0.7649, 0.3023], ["O", 0.806, 0.6027, 0.8334], ["O", 0.6536, 0.1572, 0.2286], ["O", 0.6505, 0.7993, 0.3431], ["O", 0.1022, 0.5473, 0.814], ["O", 0.8492, 0.8222, 0.6501], ["O", 0.4312, 0.7004, 0.5839], ["O", 0.4165, 0.2376, 0.7038], ["Y", 0.5017, 0.7592, 0.7477], ["Ga", 0.132, 0.3391, 0.4364], ["Ga", 0.9376, 0.0072, 0.2618], ["O", 0.8514, 0.1642, 0.6776], ["O", 0.4927, 0.8832, 0.2743], ["Y", 0.8384, 0.3962, 0.4784], ["Ga", 0.7546, 0.0441, 0.5391], ["O", 0.8987, 0.1785, 0.5707], ["Y", 0.0709, 0.3575, 0.5455], ["O", 0.1433, 0.3565, 0.8418], ["O", 0.0988, 0.7023, 0.2527], ["O", 0.3678, 0.821, 0.8126], ["Y", 0.7964, 0.0098, 0.8397], ["Y", 0.1513, 0.6135, 0.4217], ["O", 0.3171, 0.858, 0.5785], ["Y", 0.0104, 0.7985, 0.6828], ["Y", 0.4959, 0.8873, 0.6244], ["O", 0.4159, 0.167, 0.234], ["O", 0.6655, 0.9775, 0.4795], ["O", 0.8457, 0.4332, 0.2949], ["O", 0.2147, 0.2513, 0.3215], ["O", 0.0613, 0.963, 0.2572], ["O", 0.4992, 0.0743, 0.768], ["Y", 0.6246, 0.5131, 0.4592], ["O", 0.3503, 0.7669, 0.3847], ["O", 0.1924, 0.962, 0.6563], ["O", 0.7988, 0.6653, 0.4163], ["O", 0.7567, 0.2191, 0.43], ["Ga", 0.8199, 0.4537, 0.7077], ["O", 0.072, 0.0027, 0.401], ["Ga", 0.5954, 0.2014, 0.4375], ["Y", 0.8076, 0.0889, 0.4011], ["O", 0.6412, 0.5903, 0.6146], ["O", 0.0731, 0.1554, 0.6752], ["Ga", 0.1998, 0.4807, 0.7933], ["Y", 0.1729, 0.5847, 0.6907], ["Ga", 0.7287, 0.4357, 0.8237], ["O", 0.1139, 0.8208, 0.8532], ["O", 0.0145, 0.2377, 0.3847], ["O", 0.811, 0.6008, 0.7058], ["Y", 0.6634, 0.0902, 0.7241], ["O", 0.8123, 0.9257, 0.5451], ["Y", 0.1939, 0.941, 0.5637], ["O", 0.2406, 0.4862, 0.3986], ["Ga", 0.9868, 0.5547, 0.5999], ["O", 0.0695, 0.2105, 0.4913], ["Y", 0.9387, 0.326, 0.8183], ["Ga", 0.7137, 0.6631, 0.6743], ["Y", 0.9199, 0.0307, 0.6214], ["Y", 0.8226, 0.2432, 0.2714], ["O", 0.0769, 0.3897, 0.7359], ["O", 0.0487, 0.4205, 0.4703], ["O", 0.3904, 0.06, 0.8642], ["Y", 0.7748, 0.7412, 0.7941], ["O", 0.601, 0.6377, 0.7276], ["O", 0.1078, 0.7068, 0.7205], ["Y", 0.3218, 0.9261, 0.7108], ["O", 0.8549, 0.4458, 0.7768], ["Y", 0.2447, 0.9809, 0.4118], ["Y", 0.3673, 0.1693, 0.7934], ["O", 0.7328, 0.0785, 0.3249], ["O", 0.2383, 0.9673, 0.7745], ["O", 0.6203, 0.3037, 0.6102], ["Y", 0.4564, 0.5322, 0.5761], ["O", 0.9766, 0.1548, 0.7825], ["Y", 0.8376, 0.8261, 0.3658], ["Y", 0.2721, 0.2434, 0.5124], ["Y", 0.4206, 0.4382, 0.7205], ["O", 0.2647, 0.4047, 0.5459], ["Ga", 0.0803, 0.1349, 0.3647], ["O", 0.7624, 0.9046, 0.2485], ["Y", 0.1767, 0.4326, 0.3168], ["Ga", 0.0548, 0.9277, 0.8241], ["Y", 0.2733, 0.1024, 0.2872], ["O", 0.9777, 0.8195, 0.5115], ["Ga", 0.3613, 0.3138, 0.3762], ["O", 0.0919, 0.0633, 0.5784], ["Y", 0.7836, 0.2544, 0.6157], ["O", 0.4561, 0.0434, 0.4342], ["O", 0.6639, 0.3755, 0.4149], ["Ga", 0.2855, 0.6972, 0.5603], ["O", 0.3526, 0.7675, 0.6905], ["O", 0.9867, 0.7015, 0.6046], ["Ga", 0.9983, 0.2218, 0.7153], ["O", 0.9262, 0.0206, 0.3317], ["O", 0.7004, 0.2847, 0.6976], ["O", 0.3618, 0.168, 0.3631], ["O", 0.2514, 0.2764, 0.4298], ["O", 0.2178, 0.9107, 0.3197], ["Ga", 0.0603, 0.8135, 0.2869], ["O", 0.4905, 0.4757, 0.3865], ["O", 0.4939, 0.0526, 0.6647], ["Y", 0.813, 0.7065, 0.5627], ["O", 0.9413, 0.4647, 0.6624], ["O", 0.5672, 0.3164, 0.8164], ["O", 0.605, 0.9793, 0.8735], ["O", 0.2127, 0.0412, 0.4896], ["O", 0.3588, 0.398, 0.6449], ["Y", 0.249, 0.1768, 0.6454], ["O", 0.3314, 0.5588, 0.7485], ["Ga", 0.0148, 0.5373, 0.2771], ["O", 0.7801, 0.3437, 0.8689], ["O", 0.5349, 0.7444, 0.444], ["Y", 0.0051, 0.0014, 0.4868], ["O", 0.1663, 0.0961, 0.8362], ["O", 0.754, 0.1502, 0.7991], ["O", 0.1161, 0.5776, 0.3361], ["O", 0.939, 0.5459, 0.4214], ["Y", 0.5899, 0.1423, 0.8442], ["Y", 0.4539, 0.64, 0.3729], ["O", 0.8275, 0.9227, 0.4372], ["H", 0.7409, 0.912, 0.2131], ["H", 0.5016, 0.183, 0.2333], ["H", 0.5905, 0.0726, 0.2389], ["H", 0.0197, 0.2261, 0.2283], ["H", 0.7975, 0.367, 0.905], ["H", 0.5607, 0.9233, 0.9016], ["H", 0.9778, 0.2161, 0.9044], ["H", 0.446, 0.8673, 0.8323]]}, "structure_after_r2scan": {"lattice_angstrom": [[12.271, 0.0, 0.0], [-6.135, 10.627, 0.0], [0.0, 0.0, 25.873]], "sites_fractional": [["Mo", 0.2325, 0.6576, 0.0544], ["Te", 0.9006, 0.3304, 0.9872], ["Te", 0.8973, 0.3255, 0.125], ["Mo", 0.3958, 0.9909, 0.0527], ["Te", 0.0643, 0.6589, 0.9857], ["Te", 0.067, 0.6604, 0.1242], ["Mo", 0.2378, 0.1594, 0.0539], ["Te", 0.9002, 0.8265, 0.9846], ["Te", 0.8998, 0.8258, 0.1253], ["Mo", 0.3967, 0.4911, 0.0539], ["Te", 0.0683, 0.16, 0.9867], ["Te", 0.0709, 0.16, 0.1226], ["Mo", 0.5649, 0.8265, 0.054], ["Te", 0.231, 0.4917, 0.9842], ["Te", 0.2335, 0.4935, 0.1251], ["Mo", 0.5653, 0.3291, 0.0535], ["Te", 0.2301, 0.9911, 0.9831], ["Te", 0.2343, 0.9926, 0.1244], ["Mo", 0.7341, 0.6612, 0.0548], ["Te", 0.3993, 0.3269, 0.9833], ["Te", 0.4003, 0.3272, 0.1241], ["Mo", 0.8998, 0.9907, 0.0552], ["Te", 0.566, 0.6595, 0.9851], ["Te", 0.5643, 0.6594, 0.1234], ["Mo", 0.7329, 0.1599, 0.0543], ["Te", 0.3968, 0.8235, 0.9843], ["Te", 0.3982, 0.8268, 0.1236], ["Mo", 0.8977, 0.494, 0.0561], ["Te", 0.5662, 0.1606, 0.9847], ["Te", 0.5624, 0.1591, 0.1217], ["Mo", 0.0661, 0.8279, 0.0548], ["Te", 0.7341, 0.4959, 0.9853], ["Te", 0.7301, 0.4931, 0.125], ["Mo", 0.0671, 0.3289, 0.0554], ["Te", 0.7358, 0.9926, 0.9859], ["Te", 0.7314, 0.9928, 0.1234], ["Ga", 0.6383, 0.912, 0.2999], ["O", 0.1063, 0.78, 0.4362], ["O", 0.4781, 0.3884, 0.5217], ["O", 0.6495, 0.8328, 0.8023], ["Y", 0.806, 0.5226, 0.3604], ["O", 0.9003, 0.1912, 0.885], ["O", 0.9069, 0.7199, 0.3215], ["O", 0.9001, 0.4092, 0.5611], ["O", 0.9594, 0.8183, 0.7667], ["O", 0.1416, 0.5709, 0.6006], ["Ga", 0.5287, 0.2211, 0.6702], ["Ga", 0.5154, 0.2713, 0.5537], ["Ga", 0.2732, 0.9107, 0.835], ["O", 0.6447, 0.6718, 0.5127], ["O", 0.807, 0.5628, 0.507], ["Y", 0.0014, 0.6568, 0.8001], ["O", 0.8866, 0.9034, 0.8457], ["O", 0.2701, 0.7004, 0.4921], ["O", 0.6202, 0.2528, 0.5089], ["Ga", 0.6783, 0.8221, 0.4801], ["O", 0.0309, 0.4028, 0.2576], ["O", 0.6478, 0.0497, 0.5901], ["O", 0.2753, 0.294, 0.7704], ["Ga", 0.9377, 0.6931, 0.4599], ["O", 0.3493, 0.1645, 0.5776], ["Y", 0.4399, 0.8579, 0.457], ["O", 0.5998, 0.9037, 0.6956], ["Ga", 0.1287, 0.2175, 0.8099], ["O", 0.3386, 0.6012, 0.3021], ["O", 0.9462, 0.1535, 0.2391], ["Y", 0.2988, 0.7635, 0.3038], ["O", 0.7966, 0.6026, 0.8336], ["O", 0.6621, 0.1557, 0.2267], ["O", 0.6464, 0.7999, 0.3456], ["O", 0.0914, 0.5461, 0.8145], ["O", 0.8408, 0.8227, 0.6512], ["O", 0.4229, 0.7003, 0.5845], ["O", 0.4086, 0.2381, 0.7046], ["Y", 0.4904, 0.7592, 0.7498], ["Ga", 0.125, 0.3383, 0.4373], ["Ga", 0.937, 0.0059, 0.2617], ["O", 0.8414, 0.1649, 0.678], ["O", 0.4885, 0.8809, 0.2775], ["Y", 0.8312, 0.3957, 0.4789], ["Ga", 0.7465, 0.0418, 0.5399], ["O", 0.8897, 0.1782, 0.5706], ["Y", 0.0623, 0.3573, 0.5464], ["O", 0.1342, 0.3556, 0.8412], ["O", 0.0953, 0.7022, 0.2546], ["O", 0.3575, 0.8217, 0.8133], ["Y", 0.7848, 0.009, 0.8414], ["Y", 0.1441, 0.6123, 0.4225], ["O", 0.3083, 0.8573, 0.5806], ["Y", 0.0017, 0.7989, 0.6843], ["Y", 0.4872, 0.8863, 0.6256], ["O", 0.4152, 0.1664, 0.2362], ["O", 0.6578, 0.9746, 0.4806], ["O", 0.8428, 0.4307, 0.297], ["O", 0.2122, 0.252, 0.3231], ["O", 0.0605, 0.9621, 0.2581], ["O", 0.4907, 0.0762, 0.7684], ["Y", 0.6179, 0.5122, 0.4598], ["O", 0.3432, 0.7646, 0.3866], ["O", 0.1838, 0.963, 0.6571], ["O", 0.7916, 0.6646, 0.4167], ["O", 0.7503, 0.2163, 0.4319], ["Ga", 0.8118, 0.4538, 0.7084], ["O", 0.0661, 0.003, 0.4025], ["Ga", 0.5892, 0.199, 0.4394], ["Y", 0.8027, 0.0884, 0.402], ["O", 0.6321, 0.5914, 0.6153], ["O", 0.0649, 0.1594, 0.6746], ["Ga", 0.1899, 0.4808, 0.7935], ["Y", 0.162, 0.5853, 0.6915], ["Ga", 0.7199, 0.4356, 0.8241], ["O", 0.1039, 0.8224, 0.8535], ["O", 0.0087, 0.2372, 0.3849], ["O", 0.802, 0.6001, 0.7059], ["Y", 0.6555, 0.0908, 0.7252], ["O", 0.8066, 0.925, 0.5461], ["Y", 0.185, 0.9405, 0.5654], ["O", 0.2344, 0.4851, 0.3996], ["Ga", 0.9777, 0.5547, 0.6004], ["O", 0.0605, 0.2097, 0.4919], ["Y", 0.9297, 0.3256, 0.8199], ["Ga", 0.7048, 0.6634, 0.6753], ["Y", 0.9122, 0.0314, 0.6219], ["Y", 0.8253, 0.2428, 0.2719], ["O", 0.069, 0.3917, 0.7356], ["O", 0.0414, 0.4203, 0.471], ["O", 0.3817, 0.0606, 0.8644], ["Y", 0.7632, 0.7409, 0.7956], ["O", 0.593, 0.6385, 0.7289], ["O", 0.0976, 0.7072, 0.722], ["Y", 0.3145, 0.9278, 0.7111], ["O", 0.8461, 0.4451, 0.7774], ["Y", 0.2376, 0.9797, 0.4135], ["Y", 0.359, 0.1706, 0.7939], ["O", 0.7318, 0.0781, 0.3254], ["O", 0.2301, 0.9687, 0.7744], ["O", 0.6123, 0.3045, 0.6111], ["Y", 0.4477, 0.532, 0.5763], ["O", 0.966, 0.1547, 0.7818], ["Y", 0.8343, 0.8267, 0.3663], ["Y", 0.2635, 0.2422, 0.5139], ["Y", 0.4122, 0.439, 0.7209], ["O", 0.256, 0.4042, 0.5466], ["Ga", 0.0763, 0.1353, 0.3654], ["O", 0.761, 0.9011, 0.2505], ["Y", 0.1727, 0.4314, 0.3173], ["Ga", 0.0436, 0.9279, 0.8248], ["Y", 0.2722, 0.1016, 0.289], ["O", 0.9698, 0.8188, 0.5124], ["Ga", 0.3551, 0.3128, 0.3778], ["O", 0.0845, 0.0641, 0.5792], ["Y", 0.7728, 0.2533, 0.6156], ["O", 0.4493, 0.0418, 0.4359], ["O", 0.6586, 0.374, 0.4166], ["Ga", 0.2765, 0.6969, 0.5616], ["O", 0.3425, 0.767, 0.6915], ["O", 0.9786, 0.702, 0.6056], ["Ga", 0.9887, 0.2236, 0.7153], ["O", 0.9246, 0.0206, 0.3316], ["O", 0.6926, 0.2848, 0.6982], ["O", 0.356, 0.1665, 0.3655], ["O", 0.2441, 0.2749, 0.431], ["O", 0.2137, 0.9105, 0.3221], ["Ga", 0.0569, 0.8134, 0.2881], ["O", 0.4841, 0.475, 0.3882], ["O", 0.4868, 0.0537, 0.6651], ["Y", 0.8051, 0.7078, 0.5636], ["O", 0.933, 0.4657, 0.663], ["O", 0.5578, 0.317, 0.8174], ["O", 0.5959, 0.9809, 0.8748], ["O", 0.2054, 0.0407, 0.4911], ["O", 0.3515, 0.3989, 0.6453], ["Y", 0.2408, 0.1777, 0.6466], ["O", 0.3238, 0.5585, 0.7498], ["Ga", 0.011, 0.5372, 0.2784], ["O", 0.772, 0.3441, 0.8695], ["O", 0.5258, 0.7413, 0.4457], ["Y", 0.9978, 0.0006, 0.4881], ["O", 0.1558, 0.0958, 0.8359], ["O", 0.7452, 0.1509, 0.8003], ["O", 0.1119, 0.5764, 0.3374], ["O", 0.9316, 0.5448, 0.422], ["Y", 0.5806, 0.1435, 0.8452], ["Y", 0.4473, 0.6391, 0.3741], ["O", 0.8211, 0.9216, 0.438], ["H", 0.7356, 0.8954, 0.2147], ["H", 0.501, 0.184, 0.2325], ["H", 0.5943, 0.0729, 0.2365], ["H", 0.0212, 0.2183, 0.2226], ["H", 0.7855, 0.3689, 0.9054], ["H", 0.5498, 0.9235, 0.9024], ["H", 0.9795, 0.2149, 0.9016], ["H", 0.4344, 0.8661, 0.8339]]}, "definitions": "The barrier for holes is the channel's valence edge less the insulator's, and that for electrons is the insulator's conduction edge less the channel's. By our own rule, the glass's valence edge passes over one filled level for every 20 anions, which in oxides usually puts it 0.2 to 0.7 eV under the highest, and with nitrogen can put it further. Its conduction edge passes over up to as many empty levels that are spread over fewer than ten atoms.", "run_times": ["r²SCAN and HSE06 on the channel in our DFT code, 2 runs (3 to 12 atoms): 17 to 235 s each on 16 vCPUs (AMD EPYC, Intel Xeon).", "melt, quench and vibrations of the glass with PET-MAD, 6 runs (105 atoms): 2,072 to 2,583 s each on 4 vCPUs (AMD EPYC).", "r²SCAN relaxation of the glass in our DFT code, 6 runs (105 atoms): 153 to 570 s each on 16 vCPUs (AMD EPYC, Intel Xeon).", "levels of the glass in our DFT code, once with HSE06 and twice with dielectric-dependent PBE0, 6 runs (105 atoms): 259 to 563 s each on 16 vCPUs (AMD EPYC, Intel Xeon).", "melt and quench of the film with PET-MAD, 16 runs (157 atoms): 2,466 to 3,402 s each on 4 vCPUs (AMD EPYC).", "relaxation of the sheet on the film with PET-MAD and D3, 16 runs (193 atoms): 459 to 888 s each on 4 vCPUs (AMD EPYC, Intel Xeon).", "r²SCAN+rVV10 relaxation of the stack in our DFT code, 15 runs (193 atoms): 101 to 223 s each on 16 vCPUs (AMD EPYC, Intel Xeon).", "r²SCAN+rVV10 relaxation of the stack in our DFT code, with no result as it stopped with an error, 2 runs: 400 to 484 s each on 16 vCPUs (AMD EPYC)."]}